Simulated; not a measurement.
{"formula": "YCuOSe", "space_group": "P4/nmm", "property": "point defect", "of": {"defect": "O vacancy"}, "method": {"name": "DD-RSH-CAM supercell at one k-point, with the atoms held where r²SCAN left them after a search in PBEsol, and corrected for its size", "program": "VASP 6.6.1, with our DFT code for the band gap and the permittivities, and pydefect 0.10.1 for the correction", "known_error": "Seven anion vacancies' levels were 0.2 eV from measured ones on average."}, "notes": ["Charges from +2 to 0 were calculated, in a supercell of 64 atoms whose images lie 11.0 Å apart. There, at one mean-value k-point, away from Γ, VASP relaxed six defect structures with PBEsol, and then, with r²SCAN, the best at each charge that the defect held. A relaxation stops, often at its first step in the second functional, once it is predicted to gain under 4 meV more in the first or 8 meV in the second, and that gain is counted. One that runs out of steps may have up to 50 meV left. The size correction (after Kumagai and Oba) uses a static permittivity of 14 to 21 by axis.", "The remaining notes are on the crystal's structure and ground state.", "r²SCAN puts Cu's and Ag's filled d levels too high, so such a compound's gap is typically 0.6 to 1.1 eV too narrow, and can close."], "caution": "Some of these results are doubtful; see the notes after them.", "values": {"host_band_gap_eV": 3.01, "stable_charges": [2, 1, 0], "further_charges_may_be_stable": true, "transition_levels": [{"charges": "+2/+1", "above_valence_band_eV": 1.17, "below_conduction_band_eV": 1.84}, {"charges": "+1/0", "above_valence_band_eV": 1.97, "below_conduction_band_eV": 1.04}]}, "structure": {"origin_choice": 2, "cell": {"a": 3.872, "c": 8.737}, "sites": [["Y", "2c", 0.25, 0.25, 0.3723], ["Cu", "2a", 0.75, 0.25, 0], ["O", "2b", 0.75, 0.25, 0.5], ["Se", "2c", 0.25, 0.25, 0.8185]], "relaxed_in": "r²SCAN", "starting_structure": "a calculated one from the Materials Cloud three-dimensional crystals database, as copied in the data set Massive Atomic Diversity"}, "ground_state": {"method": "r²SCAN", "program": "our DFT code", "energy_above_hull_meV_per_atom": 13, "magnetic_order": "none"}, "notes_on_the_results": {"notes": ["VASP then ran DD-RSH-CAM on three of the defect's structures and on the perfect cell, with the atoms held. Those are the states that were stable in r²SCAN or might become so, and the hybrid hasn't tested any other charge. The valence-band top is the perfect cell's highest level, moved by r²SCAN's step from its k-point to the true top, and the gap of 3.0 eV is DD-RSH-CAM's by our DFT code. DD-RSH-CAM's share of exact exchange falls from 100% at short range to 14% at long range, which is the inverse of the crystal's electronic permittivity, and is half way between at 0.4 Å. In our tests DD-RSH-CAM gives Cu₂O its measured gap, but makes those of CuCl, CuBr and CuI 0.5 to 0.8 eV too wide.", "As the Fermi level rises through the gap, the defect's charge goes from +2 to +1, then 0. (+2/+1) lies 1.17 eV above the valence-band top and 1.84 eV below the conduction-band bottom. (+1/0) lies 1.97 eV above the valence-band top and 1.04 eV below the conduction-band bottom. No negative state was found to be stable in the gap.", "Counting from the valence-band top, the study from r²SCAN's energies, in HSE06's gap of 2.4 eV, has (+2/+1) at 0.96 eV; (+1/0) at 1.71 eV. That puts (+2/+1) 1.47 eV and (+1/0) 0.72 eV below HSE06's conduction-band bottom.", "At a charge of +2, its 4 nearest Y (at first 2.23 Å away) move about 0.25 Å outwards. At a charge of +1, with one unpaired electron and 82% of the atoms' spin on four Y, its 4 nearest Y (at first 2.23 Å away) move about 0.1 Å outwards. At a charge of 0, its 4 nearest Y (at first 2.23 Å away) move about 0.05 Å outwards.", "No run was made at a negative charge, since the search stops where PBEsol shows no level of the defect's own for more electrons, so such a state isn't ruled out."]}, "run_times": {"this_property": ["Our DFT code, r²SCAN DFPT permittivity and Born charges with their ground state (8 atoms, 100 k-points, further k-points of its own for the field's response): 45 s on 4 vCPUs (AMD EPYC).", "Our DFT code, RPA@r²SCAN dielectric matrix at one q-point with its ground state (8 atoms, 4 k-points, 1,175 empty bands, 150 eV screening cutoff): 13 s on 16 vCPUs (AMD EPYC).", "Our DFT code, DD-RSH-CAM single point (8 atoms, 72 k-points): 24 s on 16 vCPUs (AMD EPYC).", "Our DFT code, DD-RSH-CAM's screened stand-in single point with band energies (8 atoms, 72 k-points, bands at 1 k-point): 32 s on 16 vCPUs (AMD EPYC).", "Our DFT code, r²SCAN single point (8 atoms, 72 k-points): 7 s on 4 vCPUs (AMD EPYC).", "Our DFT code, HSE06 single point with band energies (8 atoms, 72 k-points, bands at 1 k-point): 24 s on 16 vCPUs (AMD EPYC).", "Our DFT code, r²SCAN single point with band energies (8 atoms, 128 k-points, bands at 4 k-points): 8 s on 4 vCPUs (AMD EPYC).", "Our DFT code, r²SCAN DFPT Γ-point phonons, permittivity and Born charges with their ground state (8 atoms, 100 k-points, further k-points of its own for the field's response): 24 s on 16 vCPUs (AMD EPYC).", "pydefect, finite-size charge corrections, 8 runs: 2 to 3 s each on 4 vCPUs (AMD EPYC), summing to 20 s.", "Its runs, timed or not, include those on the perfect crystal, and the semilocal search for the defect's structures."]}}